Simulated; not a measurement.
{"formula": "Rb2KAlCl6", "space_group": "Fm-3m", "property": "orbital make-up of the electronic states", "method": {"name": "r²SCAN+rVV10, with Löwdin's projections of the states", "program": "our DFT code", "known_error": "In our tests on 61 crystals, our DFT code and VASP agreed within 0.05 eV on a centre and 1 point on a share nine times in ten, but another choice of orbitals often changes a share by 10 to 60% of itself, and typically moves a centre by 0.1 eV, or by 0.3 for an early metal's d and 0.7 for a metal's p."}, "notes": ["Our DFT code projects the states on free atoms' orbitals, made orthogonal by Löwdin's method, and our own script averages over energy, so counts and shares are approximate.", "A shell's centre is the mean energy of the middle 80% of its filled states, over all its element's atoms, and its marks are the means around their 10% and 90% points. Its count includes its share of the bonds, so a formally empty shell has one too.", "Energies are from the valence-band top, and states are counted down to −17 eV. A shell may have gaps between its marks, so its centre is a mean and needn't be a level. Weight in a distant band can pull a mark far out, and the centre too.", "The shares of the highest filled and the lowest empty state are means over any states that are degenerate with them. Those within 0.3 eV can differ, since a flatter band nearby can outweigh that state.", "These states are calculated without spin–orbit coupling, which would split Rb 4p.", "The remaining notes are on the crystal's structure and ground state.", "The gap of a halide in r²SCAN+rVV10 is typically 25 to 35% too narrow, by our tests."], "caution": "Some of these results are doubtful; see the notes after them.", "values": {"filled_shells": {"Rb 4p": {"electrons_per_atom": 6.0, "centre_eV": -8.91, "lower_mark_eV": -9.0, "upper_mark_eV": -8.9}, "K 3p": {"electrons_per_atom": 6.0, "centre_eV": -11.21, "lower_mark_eV": -11.5, "upper_mark_eV": -11.2}, "Al 3p": {"electrons_per_atom": 1.6, "centre_eV": null, "lower_mark_eV": null, "upper_mark_eV": -2.8}, "Cl 3p": {"electrons_per_atom": 5.6, "centre_eV": -1.33, "lower_mark_eV": -3.1, "upper_mark_eV": -0.3}}, "shares_within_0.3_eV_of_the_valence_band_top_percent": {"Cl 3p": 99, "the rest": 1}, "shares_within_0.3_eV_of_the_conduction_band_bottom_percent": {"Cl 3p": 7, "the rest": 93}, "shares_of_the_highest_filled_state_percent": {"Cl 3p": 100}, "shares_of_the_lowest_empty_state_percent": {"Cl 3p": 4, "the rest": 96}}, "structure": {"cell": {"a": 10.422}, "sites": [["Rb", "8c", 0.25, 0.25, 0.25], ["K", "4a", 0, 0, 0], ["Al", "4b", 0.5, 0.5, 0.5], ["Cl", "24e", 0.2774, 0, 0]], "relaxed_in": "r²SCAN+rVV10", "starting_structure": "a calculated one from the Alexandria database"}, "ground_state": {"method": "r²SCAN+rVV10", "program": "our DFT code", "energy_above_hull_meV_per_atom": 24, "magnetic_order": "none"}, "notes_on_the_results": {"notes": ["Part of Al 3p lies far down, among the s bands, which pull its lower mark down to −13.8 eV, and can pull its centre too, which comes out at −8.05 eV, so neither is given as a value.", "The highest energy at which Rb 4p holds most of the states is −8.87 eV, and the next band begins 4.00 eV above that. The highest energy at which K 3p holds most of the states is −11.17 eV, and the next band begins 2.20 eV above that.", "The rest of the states lies in shells that aren't named, such as most elements' outer s, or in no orbital, as between the atoms. At the conduction-band bottom it is so large that the named shells are a poor description. Most metals' empty p shells aren't projected on, so their neighbours' counts and shares take in part of that weight."]}, "run_times": {"this_property": ["Our DFT code, r²SCAN+rVV10 single point with density of states (10 atoms, 4×4×4 k-mesh, 9×9×9 k-mesh for the density of states): 8 s on 16 vCPUs (Intel Xeon)."]}}